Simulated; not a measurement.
{"formula": "Ni2RuRh", "space_group": "I-4m2", "property": "orbital make-up of the electronic states", "method": {"name": "r²SCAN, with Löwdin's projections of the states", "program": "our DFT code", "known_error": "In our tests on 61 crystals, our DFT code and VASP agreed within 0.05 eV on a centre and 1 point on a share nine times in ten, but another choice of orbitals often changes a share by 10 to 60% of itself, and typically moves a centre by 0.1 eV, or by 0.3 for an early metal's d and 0.7 for a metal's p."}, "notes": ["Our DFT code projects the states on free atoms' orbitals, made orthogonal by Löwdin's method, and our own script averages over energy, so counts and shares are approximate.", "A shell's centre is the mean energy of the middle 80% of its filled states, over all its element's atoms, and its marks are the means around their 10% and 90% points. Its count includes its share of the bonds, so a formally empty shell has one too.", "Energies are from the Fermi level, and states are counted down to −12 eV. A shell may have gaps between its marks, so its centre is a mean and needn't be a level. Weight in a distant band can pull a mark far out, and the centre too.", "Densities of states are of both spins, and are converged to about 5%, except beside narrow peaks and in dips. Those at the Fermi level are averaged over about 0.1 eV, so beside a steep edge they take in its tail.", "The rest of the states lies in shells that aren't named, such as most elements' outer s, or in no orbital, as between the atoms. Most metals' empty p shells aren't projected on, so their neighbours' counts and shares take in part of that weight."], "structure": {"cell": {"a": 3.594, "c": 7.464}, "sites": [["Ni", "2a", 0, 0, 0], ["Ni", "2c", 0, 0.5, 0.25], ["Ru", "2b", 0, 0, 0.5], ["Rh", "2d", 0, 0.5, 0.75]], "relaxed_in": "r²SCAN", "starting_structure": "a calculated one from the Alexandria database"}, "values": {"filled_shells": {"Ni 3d": {"electrons_per_atom": 8.8, "centre_eV": -2.0, "lower_mark_eV": -4.2, "upper_mark_eV": -0.6}, "Ru 4d": {"electrons_per_atom": 7.3, "centre_eV": -3.18, "lower_mark_eV": -5.5, "upper_mark_eV": -0.6}, "Rh 4d": {"electrons_per_atom": 8.2, "centre_eV": -3.47, "lower_mark_eV": -5.5, "upper_mark_eV": -0.8}}, "states_at_the_fermi_level_per_eV_per_atom": 0.96, "mean_states_per_eV_per_atom_in_ranges_from_the_fermi_level": {"−1.5 to 0 eV": 1.66, "−0.3 to 0 eV": 1.1, "0 to 0.3 eV": 1.05, "0 to 1.5 eV": 0.94}, "shares_at_the_fermi_level_percent": {"Ni 3d": 46, "Ru 4d": 30, "Rh 4d": 19, "the rest": 5}, "states_at_the_fermi_level_per_eV_per_atom_of_its_element": {"Ni 3d": 0.89, "Ru 4d": 1.15, "Rh 4d": 0.74}}, "ground_state": {"method": "r²SCAN", "program": "our DFT code", "energy_above_hull_meV_per_atom": 74, "magnetic_order": "none"}, "notes_on_the_results": {"notes": ["Within 1.5 eV of the Fermi level the density of states, per eV and atom and averaged over about 0.1 eV, is highest (2.08) at −0.55 eV. Within 1.5 eV of the Fermi level it is lowest (0.30) at +1.20 eV."]}, "run_times": {"this_property": ["Our DFT code, r²SCAN single point with density of states (4 atoms, 11×11×11 k-mesh, 20×20×20 k-mesh for the density of states): 93 s on 4 vCPUs (Intel Xeon)."]}}